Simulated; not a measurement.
{"material": "amorphous SiO₂/largely crystalline HfO₂ with an oxide layer of 75% Lu and 25% Be", "family": "dipole layers between amorphous silica and largely crystalline hafnia", "design": {"dopant": "Lu", "codopant": "Be", "share": 25}, "added_cations_1e14_per_cm2": {"Be": 1.81, "Lu": 5.44}, "method": "Learned potentials made this structure. NEP89 quenched the two films, and PET-MAD relaxed them, and then, with every mass set to 25 u, melted the middle of the stack at 5000 K, held it at 3200 K for 4.5 ps, cooled it to 1400 K in 9 ps and then to 100 K, and relaxed it. r²SCAN at 500 eV (PAW, Γ point, dipole correction) then relaxed it for up to 12 steps, towards 0.12 eV/Å. Atoms tagged 0 stayed where the potentials put them, and those tagged 2 moved as one body. The undoped stacks' and crystalline oxides' values were calculated beforehand in the DFT code, with the same PAW files. A threshold shift is the vacuum step of a blank, which is the same stack with a layer of HfO₂, less this stack's.", "check_against_measurements": "This method missed its check: for six elements, differences between mean shifts were 0.32 V off, where 0.25 was allowed and predicting no change gives 0.44. That supports a large change's direction, and not its size. The other quantities are unchecked. No measured shift was compared for Be. No measured shift was compared for Lu.", "limits": "There is no silicon channel, gate metal or fixed charge, and the layer was put at the interface by hand. The potentials have no explicit long-range electrostatics. PET-MAD's energies favour large dipoles more than r²SCAN's do, so it probably exaggerates differences between layers. The slab's free faces can set its gap. The melt's height is fixed by an assumed volume for each oxide, which the added thickness mostly repeats.", "note": "This is one small glass. Its step scatters from glass to glass by 0.6 to 1.2 V, depending on the layer, so only the mean of many is a prediction. A state's shares are as the DFT code divides it among the atoms, and another division would give other shares.", "zero_of_the_shifts": "The blank only adds HfO₂ to HfO₂, which should shift nothing, yet its vacuum step lies 0.26 ± 0.05 V from that of the stack with no layer, for an unknown cause. So the zero of these shifts is unsure by about that much, and those from the blank were mostly more negative than the measured ones. This layer's mean shift is negative from the blank and positive from the stack with no layer, so the calculation doesn't show which way it moves a threshold.", "threshold_shift_of_all_cells_V": {"mean": -0.246, "standard_error": 0.077, "cells": 128, "mean_from_the_stack_with_no_layer": 0.019}, "r2SCAN": {"vacuum_step_hafnia_less_silica_eV": -1.099, "slab_gap_eV": 3.956, "highest_filled_state_shares": {"Si": 0.0, "O": 0.96, "Hf": 0.04, "Lu": 0.0, "Be": 0.0}, "lowest_empty_state_shares": {"Si": 0.0, "O": 0.37, "Hf": 0.62, "Lu": 0.0, "Be": 0.0}, "threshold_shift_V": -0.923, "largest_force_left_eV_per_angstrom": 0.218, "dopants": {"Be": {"effective_coordination_number": 3.31, "oxygen_bond_angstrom": 1.602, "share_of_its_oxygens_on_Si": 0.29, "share_of_its_oxygens_on_Hf": 0.86}, "Lu": {"effective_coordination_number": 5.07, "oxygen_bond_angstrom": 2.186, "share_of_its_oxygens_on_Si": 0.48, "share_of_its_oxygens_on_Hf": 0.57}}, "Si_O_Si_bridges": 41, "oxygens_on_one_Si": 14, "O_O_bonds": 0}, "structure_from_the_learned_potentials": {"cell_angstrom": [10.5, 10.5, 29.0], "elements": "Si O Si O Si O Si Si O O O Si O Si O O O Si O O O O Si O Si O O O O Si O O O O O O Si Si Si Si Si O O O O O Si O O O O O O O O O Si O O O Si Si O O O Si O Si O O Si Si O O Hf Hf O O Hf O Hf O O O O Hf Hf O Hf O Hf O O Hf O O O O O Hf O Hf O O O O Hf O O O O Hf O O Hf O O Hf Hf O O Hf O Hf Hf O Hf O O O Hf O O O Hf O O O O O O Hf Hf O Lu O O O Be Be Lu O O O Lu Lu O O Lu O O O Lu", "tags": "0101000011111101111111011001100100101110100001111000001000010100110100101212211221211221122211122111212111112212111122111222121212212212221212221111111111111111111", "positions_angstrom": [[3.743, 9.258, 7.37], [4.815, 4.168, 11.014], [0.996, 9.025, 6.529], [2.006, 0.692, 12.569], [5.669, 6.847, 7.536], [3.729, 0.395, 7.584], [1.188, 6.043, 6.209], [9.689, 3.949, 5.978], [5.493, 6.548, 12.252], [2.823, 7.726, 12.69], [9.304, 9.04, 17.403], [8.704, 0.781, 9.3], [1.21, 7.987, 10.523], [1.447, 4.34, 10.865], [6.398, 7.084, 8.962], [5.008, 0.052, 13.948], [0.355, 6.06, 18.417], [5.942, 5.064, 11.826], [0.102, 4.536, 10.022], [8.782, 9.661, 9.55], [6.221, 4.078, 13.105], [2.901, 2.758, 13.896], [3.985, 4.706, 6.331], [7.087, 9.867, 11.602], [1.581, 2.176, 13.113], [5.349, 4.508, 5.405], [6.988, 3.467, 7.239], [8.717, 1.373, 10.806], [2.628, 4.005, 9.793], [10.188, 5.199, 8.644], [9.614, 4.097, 7.605], [8.016, 1.139, 13.356], [8.946, 6.193, 8.928], [3.477, 3.138, 6.569], [1.259, 3.102, 11.835], [4.702, 2.614, 8.651], [0.602, 6.204, 16.792], [9.672, 8.71, 13.594], [4.021, 3.168, 10.037], [4.295, 1.884, 7.266], [7.487, 1.002, 11.849], [2.595, 9.152, 6.221], [4.532, 5.652, 7.581], [8.241, 4.316, 5.273], [0.747, 9.041, 8.14], [1.572, 5.685, 11.806], [1.47, 7.308, 11.952], [8.073, 7.521, 10.952], [9.554, 9.344, 12.109], [8.18, 1.117, 6.234], [0.695, 7.567, 5.862], [9.844, 1.242, 8.244], [0.072, 10.287, 6.041], [0.232, 5.026, 5.392], [1.816, 0.024, 10.015], [2.716, 5.594, 5.806], [6.854, 4.629, 6.087], [5.634, 1.477, 6.454], [7.288, 1.22, 8.645], [6.174, 1.797, 11.555], [9.772, 1.103, 6.592], [8.388, 9.074, 11.01], [5.046, 8.304, 7.034], [3.22, 8.6, 8.763], [7.158, 5.154, 10.708], [7.626, 6.435, 9.841], [6.85, 6.189, 6.597], [1.761, 9.028, 9.388], [0.929, 5.877, 7.82], [10.278, 2.436, 5.794], [2.859, 0.432, 11.193], [7.044, 1.832, 7.149], [7.334, 9.629, 18.966], [3.121, 3.042, 21.715], [4.436, 9.879, 15.682], [1.872, 6.534, 23.301], [5.975, 4.788, 23.725], [8.299, 8.156, 14.253], [5.556, 10.216, 19.39], [0.726, 4.784, 23.727], [1.873, 3.036, 23.301], [4.272, 1.276, 20.08], [8.37, 3.035, 21.715], [7.236, 5.052, 20.062], [8.081, 3.344, 15.257], [9.784, 8.284, 22.197], [7.122, 3.036, 23.302], [4.071, 2.809, 17.609], [3.562, 3.08, 19.529], [0.728, 8.284, 23.721], [4.535, 8.288, 22.197], [5.649, 10.038, 21.911], [4.503, 4.763, 20.022], [6.029, 2.05, 17.068], [9.642, 5.993, 16.147], [0.727, 1.286, 23.724], [8.369, 6.539, 21.714], [6.62, 1.657, 19.1], [1.255, 7.629, 16.313], [5.326, 6.654, 15.884], [3.168, 4.789, 23.673], [8.889, 6.361, 19.589], [0.398, 6.532, 21.911], [10.331, 1.365, 16.526], [5.105, 8.225, 19.903], [3.961, 5.473, 14.977], [9.249, 9.917, 19.321], [9.655, 8.142, 20.093], [0.4, 3.036, 21.911], [3.119, 10.035, 21.713], [9.316, 1.466, 19.917], [9.785, 4.784, 22.198], [0.611, 10.486, 18.661], [9.879, 4.688, 20.146], [8.163, 4.796, 16.692], [1.619, 5.098, 16.151], [8.419, 1.29, 23.673], [1.871, 10.034, 23.298], [7.988, 9.244, 15.983], [9.178, 3.547, 18.042], [6.163, 8.514, 16.203], [9.785, 1.287, 22.197], [5.977, 1.286, 23.726], [7.121, 6.537, 23.3], [7.864, 3.142, 19.585], [3.169, 8.286, 23.672], [5.682, 6.31, 19.353], [3.169, 1.288, 23.666], [5.052, 0.2, 17.494], [8.416, 4.787, 23.67], [4.535, 4.787, 22.198], [7.548, 6.486, 18.094], [8.42, 8.287, 23.673], [8.369, 10.038, 21.716], [9.139, 1.66, 14.915], [5.648, 3.037, 21.912], [3.12, 6.537, 21.714], [5.978, 8.289, 23.724], [6.702, 3.783, 17.784], [0.396, 10.035, 21.911], [4.705, 6.265, 17.668], [4.537, 1.286, 22.195], [7.123, 10.036, 23.302], [5.648, 6.538, 21.91], [4.873, 8.558, 12.608], [3.967, 9.816, 11.304], [6.736, 5.401, 15.383], [4.076, 8.037, 14.9], [0.655, 4.774, 19.242], [6.609, 3.969, 14.608], [3.267, 3.695, 15.78], [5.422, 2.862, 15.25], [0.282, 2.213, 14.011], [9.956, 9.863, 14.759], [0.776, 9.853, 16.614], [0.245, 2.059, 18.416], [2.646, 10.45, 15.919], [7.495, 0.699, 16.114], [4.948, 2.124, 13.158], [3.596, 1.891, 10.985], [0.397, 7.581, 13.25], [1.661, 3.594, 19.066], [2.361, 6.801, 14.622]]}, "structure_after_r2SCAN": {"cell_angstrom": [10.5, 10.5, 29.0], "elements": "Si O Si O Si O Si Si O O O Si O Si O O O Si O O O O Si O Si O O O O Si O O O O O O Si Si Si Si Si O O O O O Si O O O O O O O O O Si O O O Si Si O O O Si O Si O O Si Si O O Hf Hf O O Hf O Hf O O O O Hf Hf O Hf O Hf O O Hf O O O O O Hf O Hf O O O O Hf O O O O Hf O O Hf O O Hf Hf O O Hf O Hf Hf O Hf O O O Hf O O O Hf O O O O O O Hf Hf O Lu O O O Be Be Lu O O O Lu Lu O O Lu O O O Lu", "tags": "0101000011111101111111011001100100101110100001111000001000010100110100101212211221211221122211122111212111112212111122111222121212212212221212221111111111111111111", "positions_angstrom": [[3.743, 9.258, 7.37], [4.899, 4.122, 11.087], [0.996, 9.025, 6.529], [2.13, 0.741, 12.571], [5.669, 6.847, 7.536], [3.729, 0.395, 7.584], [1.188, 6.043, 6.209], [9.689, 3.949, 5.978], [5.658, 6.487, 12.304], [3.046, 7.758, 12.566], [10.071, 8.818, 17.377], [8.71, 0.752, 9.285], [1.246, 8.011, 10.518], [1.554, 4.389, 10.838], [6.398, 7.084, 8.962], [5.346, 0.01, 13.859], [0.988, 6.019, 18.262], [6.086, 5.005, 11.844], [0.18, 4.571, 10.024], [8.803, 9.634, 9.561], [6.498, 4.006, 13.07], [3.144, 2.757, 13.911], [3.985, 4.706, 6.331], [7.211, 9.849, 11.665], [1.793, 2.25, 13.129], [5.349, 4.508, 5.405], [6.988, 3.467, 7.239], [8.828, 1.346, 10.778], [2.729, 4.056, 9.764], [10.188, 5.199, 8.644], [9.614, 4.097, 7.605], [8.23, 1.182, 13.322], [8.946, 6.193, 8.928], [3.477, 3.138, 6.569], [1.439, 3.188, 11.867], [4.702, 2.614, 8.651], [1.103, 6.139, 16.627], [9.926, 8.654, 13.645], [4.086, 3.187, 10.049], [4.295, 1.884, 7.266], [7.636, 0.997, 11.855], [2.595, 9.152, 6.221], [4.532, 5.652, 7.581], [8.241, 4.316, 5.273], [0.747, 9.041, 8.14], [1.766, 5.726, 11.752], [1.641, 7.34, 11.921], [8.057, 7.501, 10.957], [9.637, 9.218, 12.143], [8.18, 1.117, 6.234], [0.695, 7.567, 5.862], [9.844, 1.242, 8.244], [0.072, 10.287, 6.041], [0.232, 5.026, 5.392], [1.874, 0.036, 10.029], [2.716, 5.594, 5.806], [6.854, 4.629, 6.087], [5.634, 1.477, 6.454], [7.288, 1.22, 8.645], [6.315, 1.752, 11.491], [9.772, 1.103, 6.592], [8.479, 9.028, 11.036], [5.046, 8.304, 7.034], [3.22, 8.6, 8.763], [7.212, 5.108, 10.647], [7.631, 6.428, 9.829], [6.85, 6.189, 6.597], [1.773, 9.05, 9.385], [0.929, 5.877, 7.82], [10.278, 2.436, 5.794], [2.951, 0.451, 11.182], [7.044, 1.832, 7.149], [8.045, 9.512, 18.555], [3.919, 2.963, 21.603], [4.959, 9.8, 15.624], [2.67, 6.455, 23.189], [6.773, 4.71, 23.613], [8.676, 8.103, 14.512], [6.268, 10.174, 19.196], [1.523, 4.706, 23.616], [2.67, 2.957, 23.189], [5.063, 1.227, 19.97], [9.168, 2.957, 21.604], [7.983, 5.008, 19.964], [8.29, 3.027, 15.47], [10.582, 8.205, 22.085], [7.92, 2.958, 23.19], [4.73, 2.737, 17.551], [4.243, 3.017, 19.448], [1.526, 8.206, 23.61], [5.332, 8.209, 22.085], [6.447, 9.959, 21.8], [5.244, 4.652, 19.921], [6.674, 2.047, 16.931], [10.133, 5.861, 16.044], [1.525, 1.208, 23.612], [9.167, 6.461, 21.603], [7.396, 1.505, 18.943], [1.764, 7.538, 16.081], [5.803, 6.547, 15.715], [3.966, 4.711, 23.562], [9.601, 6.283, 19.475], [1.196, 6.454, 21.8], [10.71, 1.216, 16.494], [5.89, 8.151, 19.758], [4.433, 5.352, 14.881], [9.966, 9.826, 19.193], [10.351, 8.07, 20.001], [1.198, 2.958, 21.799], [3.916, 9.957, 21.602], [10.024, 1.39, 19.81], [10.583, 4.706, 22.086], [1.292, 10.417, 18.527], [10.647, 4.638, 20.04], [8.645, 4.701, 16.634], [2.092, 5.009, 16.003], [9.217, 1.211, 23.561], [2.669, 9.956, 23.187], [8.378, 9.027, 16.365], [9.771, 3.516, 17.96], [6.492, 8.384, 16.314], [10.583, 1.208, 22.086], [6.774, 1.208, 23.615], [7.918, 6.458, 23.188], [8.529, 3.059, 19.519], [3.967, 8.208, 23.56], [6.372, 6.212, 19.178], [3.967, 1.21, 23.555], [5.659, 0.194, 17.393], [9.214, 4.709, 23.558], [5.332, 4.709, 22.086], [8.184, 6.464, 17.981], [9.218, 8.208, 23.562], [9.167, 9.959, 21.604], [9.48, 1.409, 14.874], [6.446, 2.958, 21.801], [3.917, 6.458, 21.603], [6.775, 8.211, 23.612], [7.236, 3.765, 17.842], [1.194, 9.957, 21.8], [5.323, 6.091, 17.53], [5.335, 1.208, 22.084], [7.921, 9.958, 23.19], [6.446, 6.46, 21.798], [5.118, 8.606, 12.508], [4.094, 9.872, 11.269], [7.231, 5.272, 15.286], [4.54, 7.98, 14.743], [1.357, 4.732, 19.072], [6.937, 3.835, 14.569], [3.739, 3.623, 15.809], [5.776, 2.76, 15.173], [0.509, 2.305, 14.048], [10.408, 9.883, 14.628], [1.297, 9.764, 16.433], [0.877, 1.998, 18.274], [3.208, 10.427, 15.953], [7.95, 0.444, 16.066], [5.149, 2.1, 13.12], [3.673, 1.907, 10.97], [0.63, 7.555, 13.237], [2.351, 3.554, 18.869], [2.854, 6.665, 14.432]]}, "run_times": ["melt and quench of 2 cells with the learned potential PET-MAD, 64 runs (163 atoms): 2,660 to 5,688 s each on 4 vCPUs (AMD EPYC, Intel Xeon).", "r²SCAN relaxation, 128 runs (163 atoms): 134 to 571 s each on 16 vCPUs (AMD EPYC, Intel Xeon).", "HSE06 single point, 4 runs (163 atoms): 427 to 854 s each on 16 vCPUs (AMD EPYC, Intel Xeon)."]}